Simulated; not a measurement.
{"formula": "BaRh2Si2", "space_group": "I4/mmm", "property": "electric field gradients and quadrupole couplings", "method": {"name": "r²SCAN", "program": "dft", "known_error": "In our tests on 74 crystals, 83 quadrupole couplings of various elements lay typically 10% from the measured ones, and within 25% four times in five, though small ones can be far off."}, "notes": ["The gradients are for atoms at rest. Vzz is the tensor's principal value of largest size. A coupling is the size of eQVzz/h, for the isotope's tabulated quadrupole moment Q (Stone, IAEA, INDC(NDS)-0833, 2021)."], "caution": "Some of these results are doubtful; see the notes after them.", "structure": {"cell": {"a": 4.105, "c": 12.236}, "sites": [["Ba", "2a", 0, 0, 0], ["Rh", "4d", 0, 0.5, 0.25], ["Si", "4e", 0, 0, 0.3443]], "relaxed_in": "r²SCAN", "starting_structure": "a calculated one from the Open Quantum Materials Database"}, "values": {"sites": {"Ba": {"Vzz_1e21_V_per_m2": -12.5, "asymmetry": 0.0, "Vzz_axis": "along c", "isotope": "137Ba", "quadrupole_coupling_size_MHz": 71.5, "highest_NQR_line_MHz": 35.8}, "Rh": {"Vzz_1e21_V_per_m2": 1.38, "asymmetry": 0.0}, "Si": {"Vzz_1e21_V_per_m2": 1.4, "asymmetry": 0.0}}}, "ground_state": {"method": "r²SCAN", "program": "dft", "energy_above_hull_meV_per_atom": 20, "magnetic_order": "none"}, "notes_on_the_results": {"notes": ["At Rh and Si, a coarser mesh of k-points may change the gradient by up to a quarter, or by 0.04 × 10²¹ V/m² where it is small.", "The remaining notes are on the crystal's structure and ground state.", "The crystal lies 20 meV per atom above another structure of this formula, one from the Materials Project in space group P2_1/c."]}, "run_times": {"this_property": ["r²SCAN single point with electric field gradients, 2 runs (5 atoms): 21 s (1,944 k-points) and 34 s (4,000 k-points) on 4 vCPUs (Intel Xeon)."]}}